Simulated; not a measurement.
{"material": "amorphous La₄₀Hf₃₃Al₂₇ oxide", "nominal_atomic_percent": {"Al": 10.13, "Hf": 12.38, "La": 15.01, "O": 62.48}, "how_its_cells_were_made": "The learned potential PET-MAD-S 1.6 cooled 6 melts of about 98 atoms (starting temperature 4200 to 4500 K) at 92 to 99 K/ps, with its pressure corrected to DFT's, to 45% of their starting temperature, and then to 300 K in a few ps. VASP, in r²SCAN+rVV10 without spin, then relaxed each glass's atoms and volume at 0 K. Springs kept the hot anions from pairing. So fast a quench leaves more disorder than a real glass has, and the composition may really crystallise or unmix.", "cell": "Number 2 of 6. One cell's values scatter about the glass's.", "atoms_in_the_cell": {"Al": 10, "Hf": 12, "La": 16, "O": 63}, "structure": {"method": "A learned potential's quench, last relaxed in r²SCAN+rVV10 by our DFT code.", "cubic_cell_side_angstrom": 11.143, "positions_angstrom": {"Al": [[6.31, 7.75, 3.96], [4.98, 2.92, 7.48], [9.86, 1.39, 0.34], [10.47, 6.02, 9.36], [3.66, 6.43, 3.32], [2.12, 2.35, 7.95], [2.73, 4.08, 5.27], [10.91, 3.31, 9.02], [8.96, 4.1, 0.22], [1.39, 2.11, 11.01]], "Hf": [[5.95, 8.1, 9.79], [0.92, 6.36, 6.8], [1.68, 10.53, 0.96], [8.9, 9.6, 2.39], [7.7, 10.66, 10.46], [7.24, 4.97, 8.34], [6.16, 2.47, 10.33], [8.2, 1.49, 8.24], [8.69, 7.12, 0.26], [0.65, 6.85, 1.54], [10.07, 0.01, 5.06], [6.19, 5.17, 1.42]], "La": [[0.56, 3.11, 2.79], [4.12, 2.28, 2.0], [3.2, 0.72, 5.39], [3.18, 4.74, 10.3], [8.73, 7.89, 7.19], [4.91, 9.92, 2.02], [6.46, 10.85, 5.51], [0.2, 10.92, 8.12], [1.51, 9.02, 4.13], [6.26, 4.34, 5.01], [4.11, 11.07, 9.6], [9.22, 6.02, 3.77], [10.01, 3.54, 6.11], [7.96, 1.95, 2.92], [1.96, 8.07, 9.73], [4.34, 7.55, 6.72]], "O": [[6.54, 6.88, 0.18], [2.11, 7.79, 6.03], [5.42, 4.63, 7.17], [0.39, 2.23, 7.51], [6.46, 0.53, 9.03], [2.67, 10.78, 2.8], [10.37, 4.46, 10.39], [2.04, 6.42, 0.17], [8.45, 3.83, 4.26], [1.07, 10.18, 10.09], [2.01, 6.92, 3.07], [3.87, 5.35, 4.76], [6.15, 3.49, 2.66], [11.09, 7.46, 8.31], [10.4, 6.8, 5.67], [2.04, 3.38, 0.96], [6.74, 6.13, 3.42], [11.12, 4.92, 8.07], [4.38, 5.75, 1.89], [2.77, 1.02, 0.07], [6.71, 2.95, 8.31], [5.92, 9.76, 11.0], [9.19, 11.07, 9.08], [8.08, 5.25, 6.59], [4.37, 2.5, 9.12], [8.16, 1.7, 10.53], [0.4, 1.1, 1.19], [10.37, 1.86, 4.25], [5.02, 3.82, 0.26], [10.45, 9.71, 3.69], [4.23, 8.67, 8.88], [7.35, 4.19, 10.56], [4.4, 10.0, 5.98], [5.37, 0.57, 3.56], [7.46, 9.04, 9.01], [0.92, 10.94, 5.58], [8.64, 1.24, 6.32], [9.51, 2.85, 1.33], [11.0, 5.27, 2.51], [8.3, 11.0, 3.9], [1.1, 4.66, 5.53], [0.8, 8.87, 1.63], [10.93, 1.83, 10.11], [9.65, 9.88, 6.57], [8.69, 6.33, 9.32], [10.66, 7.0, 10.88], [4.55, 7.93, 3.75], [5.66, 1.12, 0.59], [5.43, 1.86, 6.13], [6.15, 6.68, 8.4], [3.3, 9.51, 0.33], [2.59, 6.26, 8.23], [6.78, 8.11, 5.61], [2.74, 2.82, 4.0], [7.05, 8.92, 2.87], [3.16, 3.13, 6.75], [1.69, 3.16, 9.46], [2.57, 0.65, 7.89], [8.88, 0.15, 1.2], [9.2, 3.21, 8.33], [8.4, 5.38, 1.35], [9.6, 7.62, 2.11], [8.49, 9.06, 0.36]]}}, "density": {"method": "The volume that VASP's r²SCAN+rVV10 gave after the learned potential's quench.", "known_error": "It was 4% from the measured density (root mean square) in 45 oxide glasses and dense films.", "g_per_cm3": 6.77}, "thermal_conductivity": {"method": "Calculated by the harmonic theory of Allen and Feldman, in r²SCAN+rVV10 without spin, by our plane-wave PAW DFT code. That relaxed the cell's atoms again at its volume, to 0.003 eV/Å, and found its force constants by perturbation theory, at 500 eV and Γ. They were interpolated to 4×4×4 wavevectors, with the long-ranged forces of the Born charges. A mode's diffusivity sums its couplings to the others by the heat flux, and we gave that sum's delta function a Gaussian's standard deviation of 1.1 meV, which is four spacings of the lower half of the modes. The modes have Bose–Einstein statistics, and the structure is frozen at every temperature. Anharmonicity, the long free paths of sound waves, any electrons' heat and a film's interfaces are left out.", "known_error": "It usually reads low, and it failed its check on films. For about 55 bulk oxide glasses at room temperature, it gave a median 0.8 of the measured value, and 0.65 to 1.1 for eight in ten. About a quarter of those were measured as diffusivities, which we multiplied by our own heat capacities. For 19 oxide and nitride films the median was 0.8 too, but that range was 0.5 to 1.6, and it predicted the changes between one laboratory's films no better than assuming none. In–Zn and In–Ga–Zn oxides read 0.45 to 0.75, and no oxide of Hf or Zr could be checked. Other temperatures are nearly unchecked, and the cold values can be much lower still, as Si₃N₄'s was at 100 K.", "at_300_k_w_per_m_k": 0.79, "along_x_y_and_z_at_300_k_w_per_m_k": [0.817, 0.8, 0.754], "by_temperature_w_per_m_k": {"100 K": 0.394, "150 K": 0.545, "200 K": 0.656, "250 K": 0.735, "300 K": 0.79, "400 K": 0.859, "500 K": 0.897, "600 K": 0.919}}, "dielectric_response": {"method": "Perturbation theory in r²SCAN+rVV10 by our DFT code, on a shifted 2×2×2 mesh, with the ions' part from the harmonic modes at Γ. One soft mode can dominate that part in a cell.", "known_error": "These weren't themselves checked against measurements. In 356 oxide cells both constants were a median 2% above those of a method in VASP, whose static constant erred by about 25% against measured oxides. That one was 1.6 to 1.8 times too high for five of nine films with much La or Zr, and only 0.4 to 0.6 of the four highest measured constants, those of Nb₂O₅, SrTa₂O₆, LaLuO₃ and a bismuth borate.", "electronic_dielectric_constant": 4.0, "static_dielectric_constant": 21.7, "mean_born_charges_e": {"Al": 2.83, "Hf": 4.71, "La": 4.13, "O": -2.4}}, "run_times": ["r²SCAN+rVV10 relaxation, perturbation theory with a field and Allen–Feldman sums in our DFT code (101 atoms): 684 s on 16 vCPUs (AMD EPYC)."]}